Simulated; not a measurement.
{"formula": "Sr2PdAu3Sb4", "space_group": "P-4m2", "property": "orbital make-up of the electronic states", "method": {"name": "r²SCAN+rVV10, with Löwdin's projections of the states", "program": "our DFT code", "known_error": "In our tests on 61 crystals, our DFT code and VASP agreed within 0.05 eV on a centre and 1 point on a share nine times in ten, but another choice of orbitals often changes a share by 10 to 60% of itself, and typically moves a centre by 0.1 eV, or by 0.3 for an early metal's d and 0.7 for a metal's p."}, "notes": ["Our DFT code projects the states on free atoms' orbitals, made orthogonal by Löwdin's method, and our own script averages over energy, so counts and shares are approximate.", "A shell's centre is the mean energy of the middle 80% of its filled states, over all its element's atoms, and its marks are the means around their 10% and 90% points. Its count includes its share of the bonds, so a formally empty shell has one too.", "Energies are from the Fermi level, and states are counted down to −12 eV, or −17 for Sb 5s and Sb 5p. A shell may have gaps between its marks, so its centre is a mean and needn't be a level. Weight in a distant band can pull a mark far out, and the centre too.", "Densities of states are of both spins, and are converged to about 5%, except beside narrow peaks and in dips. Those at the Fermi level are averaged over about 0.1 eV, so beside a steep edge they take in its tail.", "The rest of the states lies in shells that aren't named, such as most elements' outer s, or in no orbital, as between the atoms. Most metals' empty p shells aren't projected on, so their neighbours' counts and shares take in part of that weight.", "The empty d shell of Sr is projected on for the shares, and not for the counts.", "The d shell of Sr is wide enough to take in part of the neighbours' states, so its weight at the Fermi level can be too high.", "These states are calculated without spin–orbit coupling, which would split Au 5d and Sb 5p."], "structure": {"cell": {"a": 4.675, "c": 11.374}, "sites": [["Sr", "2g", 0, 0.5, 0.2347], ["Pd", "1a", 0, 0, 0], ["Au", "1b", 0.5, 0.5, 0], ["Au", "2g", 0, 0.5, 0.6431], ["Sb", "1c", 0.5, 0.5, 0.5], ["Sb", "1d", 0, 0, 0.5], ["Sb", "2g", 0, 0.5, 0.8753]], "relaxed_in": "r²SCAN+rVV10", "starting_structure": "a calculated one from the Alexandria database"}, "values": {"filled_shells": {"Pd 4d": {"electrons_per_atom": 9.5, "centre_eV": -2.91, "lower_mark_eV": -4.3, "upper_mark_eV": -1.3}, "Au 5d": {"electrons_per_atom": 9.7, "centre_eV": -5.21, "lower_mark_eV": -6.2, "upper_mark_eV": -3.5}, "Sb 5s": {"electrons_per_atom": 1.8, "centre_eV": -9.69, "lower_mark_eV": -11.5, "upper_mark_eV": -3.0}, "Sb 5p": {"electrons_per_atom": 3.8, "centre_eV": -3.54, "lower_mark_eV": -6.5, "upper_mark_eV": -0.7}}, "states_at_the_fermi_level_per_eV_per_atom": 0.31, "mean_states_per_eV_per_atom_in_ranges_from_the_fermi_level": {"−1.5 to 0 eV": 0.45, "−0.3 to 0 eV": 0.32, "0 to 0.3 eV": 0.31, "0 to 1.5 eV": 0.24}, "shares_at_the_fermi_level_percent": {"Sb 5p": 53, "Sr 4d": 15, "Pd 4d": 10, "Au 5d": 9, "Sb 5s": 4, "the rest": 9}, "states_at_the_fermi_level_per_eV_per_atom_of_its_element": {"Sr 4d": 0.24, "Pd 4d": 0.32, "Au 5d": 0.099, "Sb 5s": 0.03, "Sb 5p": 0.41}}, "ground_state": {"method": "r²SCAN+rVV10", "program": "our DFT code", "energy_above_hull_meV_per_atom": 85, "magnetic_order": "none"}, "notes_on_the_results": {"notes": ["Within 1.5 eV of the Fermi level the density of states, per eV and atom and averaged over about 0.1 eV, is highest (0.58) at −1.40 eV. Within 1.5 eV of the Fermi level it is lowest (0.16) at +1.20 eV."]}, "run_times": {"this_property": ["Our DFT code, r²SCAN+rVV10 single point with density of states, 2 runs (10 atoms, 192 k-points, 1,176-point k-mesh for the density of states): 40 to 41 s each on 16 vCPUs (AMD EPYC).", "Of these, the runs added for the analysis of the shells (methods run: r²SCAN+rVV10) used 11 vCPU-minutes.", "Of these, the runs added for the analysis of the Fermi level (methods run: r²SCAN+rVV10) used 11 vCPU-minutes.", "A calculation may also rest on runs that weren't added for it."]}}